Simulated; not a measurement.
{"formula": "YInS3", "space_group": "Ama2", "property": "band gap under pressure", "method": {"name": "r²SCAN+rVV10, from cells of slightly less and more volume with the shape and atoms relaxed, at 0 K", "program": "dft", "known_error": "In our tests of r²SCAN on nine mostly stiff crystals without moments, the gap's dE/d ln V was on average 1.0 eV from the measured one and its dE/dP 7 meV per GPa, though a soft crystal's error per GPa can be many times that."}, "notes": ["Its molecules, chains or layers are only weakly bound to one another, so the modulus, and any slope per GPa, is rough.", "The remaining notes are on the crystal's structure and ground state.", "The gap in r²SCAN+rVV10 is typically 20 to 30% too narrow, by our tests."], "caution": "Some of these results are doubtful; see the notes after them.", "structure": {"cell": {"a": 4.044, "b": 20.574, "c": 6.527}, "sites": [["Y", "4b", 0.25, 0.1706, 0], ["In", "4b", 0.25, 0.3838, 0.0576], ["S", "4b", 0.25, 0.0697, 0.7198], ["S", "4b", 0.25, 0.2763, 0.2554], ["S", "4b", 0.25, 0.3911, 0.6892]], "relaxed_in": "r²SCAN+rVV10", "starting_structure": "a guess, made by putting other elements into a known structure and scaling its cell"}, "values": {"gap_slope_with_pressure_meV_per_GPa": -83.9, "gap_slope_with_log_volume_eV": 1.63, "least_direct_gap_slope_with_log_volume_eV": 1.59, "hydrostatic_bulk_modulus_GPa": 19.4}, "ground_state": {"method": "r²SCAN+rVV10", "program": "dft", "energy_above_hull_meV_per_atom": 71, "band_gap_eV": 2.43, "magnetic_order": "none"}, "notes_on_the_results": {"notes": ["With 2% less and more volume (steps of 0.02 in ln V), and the shape and atoms relaxed, the pressure changes by +0.43 and −0.35 GPa, which is a bulk modulus of 19.4 GPa. Each 1% of volume changes a by 0.03%, b by 0.84% and c by 0.14%.", "The r²SCAN+rVV10 gap changes by −31 meV when squeezed and by +34 meV when stretched, so dE/d ln V is 1.63 eV and dE/dP is −83.9 meV per GPa.", "The least direct gap changes by −31 meV when squeezed and by +32 meV when stretched, so its dE/d ln V is 1.59 eV and its dE/dP is −81.7 meV per GPa.", "In this method a strain lowers the structure's energy, so it is mechanically unstable, and these results are for it with its symmetry kept."]}, "run_times": {"this_property": ["r²SCAN+rVV10 relaxation in a fixed cell, 6 runs (10 atoms, 144 k-points): from 12 s (3 steps) to 21 s (6 steps) on 16 vCPUs (AMD EPYC), summing to 99 s.", "r²SCAN+rVV10 single point with band energies, 3 runs (10 atoms, 36 k-points, bands at 31 k-points): 11 s each on 4 vCPUs (AMD EPYC), summing to 33 s.", "Together these used 29 vCPU-minutes."]}}